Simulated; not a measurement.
{"formula": "KSmHP3O10", "space_group": "P-1", "property": "electric field gradients and quadrupole couplings", "method": {"name": "r²SCAN", "program": "our DFT code", "known_error": "In our tests on 74 crystals, 83 quadrupole couplings of various elements lay typically 10% from the measured ones, and within 25% four times in five, though small ones can be far off."}, "notes": ["The gradients are for atoms at rest. Vzz is the tensor's principal value of largest size. A coupling is the size of eQVzz/h, for the isotope's tabulated quadrupole moment Q (Stone, IAEA, INDC(NDS)-0833, 2021). A site's number counts its element's sites in the structure's order.", "Our tests had no ²H. Where water or a CH₃, NH₃ or NH₄ group turns, a measured coupling is an average, and can be far smaller.", "Any hyperfine field from the 4f moments of Sm is left out.", "The remaining notes are on the crystal's structure and ground state.", "Sm is calculated as trivalent, with its 4f electrons held in the core, so their moment and levels are left out. Its PAW file is pslibrary's, regenerated with an added f projector that was set by agreement with VASP.", "Sm's empty 4f level may really lie below the conduction band, and narrow the gap.", "The gap in r²SCAN is usually too narrow, unless a real 4f level lies inside it."], "caution": "Some of these results are doubtful; see the notes after them.", "structure": {"cell": {"a": 6.961, "b": 7.729, "c": 8.563, "alpha": 73.49, "beta": 73.52, "gamma": 82.51}, "sites": [["K", "2i", 0.2076, 0.2181, 0.038], ["Sm", "2i", 0.2253, 0.1292, 0.5117], ["H", "2i", 0.3137, 0.6974, 0.0792], ["P", "2i", 0.1467, 0.5385, 0.639], ["P", "2i", 0.3286, 0.7291, 0.8152], ["P", "2i", 0.3296, 0.8082, 0.3412], ["O", "2i", 0.0421, 0.3455, 0.3358], ["O", "2i", 0.1348, 0.9277, 0.3699], ["O", "2i", 0.1345, 0.3387, 0.6759], ["O", "2i", 0.1938, 0.891, 0.7622], ["O", "2i", 0.2571, 0.6415, 0.009], ["O", "2i", 0.278, 0.6024, 0.4489], ["O", "2i", 0.2831, 0.564, 0.7514], ["O", "2i", 0.4173, 0.8003, 0.1626], ["O", "2i", 0.4498, 0.2475, 0.2427], ["O", "2i", 0.4644, 0.869, 0.426]], "relaxed_in": "r²SCAN", "starting_structure": "a calculated one from the Materials Project"}, "values": {"sites": {"K": {"Vzz_1e21_V_per_m2": -2.16, "asymmetry": 0.8, "Vzz_axis": "at 16° to its shortest bond (to O)", "isotope": "39K", "quadrupole_coupling_size_MHz": 3.14, "highest_NQR_line_MHz": 1.73}, "Sm": {"Vzz_1e21_V_per_m2": null}, "H": {"Vzz_1e21_V_per_m2": 2.33, "asymmetry": 0.14, "isotope": "2H", "quadrupole_coupling_size_MHz": 0.161, "highest_NQR_line_MHz": 0.126}, "P1": {"Vzz_1e21_V_per_m2": -6.92, "asymmetry": 0.62}, "P2": {"Vzz_1e21_V_per_m2": 6.07, "asymmetry": 0.72}, "P3": {"Vzz_1e21_V_per_m2": 5.96, "asymmetry": 0.72}, "O1": {"Vzz_1e21_V_per_m2": 8.36, "asymmetry": 0.19, "isotope": "17O", "quadrupole_coupling_size_MHz": 5.18, "highest_NQR_line_MHz": 1.54}, "O2": {"Vzz_1e21_V_per_m2": 8.09, "asymmetry": 0.28, "isotope": "17O", "quadrupole_coupling_size_MHz": 5.01, "highest_NQR_line_MHz": 1.48}, "O3": {"Vzz_1e21_V_per_m2": 8.5, "asymmetry": 0.21, "isotope": "17O", "quadrupole_coupling_size_MHz": 5.26, "highest_NQR_line_MHz": 1.57}, "O4": {"Vzz_1e21_V_per_m2": 8.23, "asymmetry": 0.19, "isotope": "17O", "quadrupole_coupling_size_MHz": 5.09, "highest_NQR_line_MHz": 1.52}, "O5": {"Vzz_1e21_V_per_m2": 11.2, "asymmetry": 0.87, "isotope": "17O", "quadrupole_coupling_size_MHz": 6.93, "highest_NQR_line_MHz": 1.87}, "O6": {"Vzz_1e21_V_per_m2": 12.5, "asymmetry": 0.51, "isotope": "17O", "quadrupole_coupling_size_MHz": 7.77, "highest_NQR_line_MHz": 2.23}, "O7": {"Vzz_1e21_V_per_m2": 13.5, "asymmetry": 0.3, "isotope": "17O", "quadrupole_coupling_size_MHz": 8.33, "highest_NQR_line_MHz": 2.46}, "O8": {"Vzz_1e21_V_per_m2": 7.98, "asymmetry": 0.26, "isotope": "17O", "quadrupole_coupling_size_MHz": 4.94, "highest_NQR_line_MHz": 1.46}, "O9": {"Vzz_1e21_V_per_m2": 8.52, "asymmetry": 0.32, "isotope": "17O", "quadrupole_coupling_size_MHz": 5.28, "highest_NQR_line_MHz": 1.55}, "O10": {"Vzz_1e21_V_per_m2": 8.51, "asymmetry": 0.24, "isotope": "17O", "quadrupole_coupling_size_MHz": 5.27, "highest_NQR_line_MHz": 1.56}}}, "ground_state": {"method": "r²SCAN", "program": "our DFT code", "energy_above_hull_meV_per_atom": 0, "magnetic_order_without_4f_moments": "none"}, "notes_on_the_results": {"notes": ["In 10²¹ V/m², Vzz comes out as +6.52 (asymmetry 0.60) at Sm. That isn't given as a value, since the 4f electrons are frozen as a round shell, which leaves out their own gradient.", "Where the asymmetry is near 1, Vzz's sign and axis say little."]}, "run_times": {"this_property": ["Our DFT code, r²SCAN single point with electric field gradients (32 atoms, 100 k-points): 20 s on 16 vCPUs (AMD EPYC)."]}}